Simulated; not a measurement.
{"formula": "Sr5CaAl2O8F2", "space_group": "Fmm2", "property": "spin–orbit splittings at the band edges", "method": {"name": "r²SCAN with spin–orbit coupling", "program": "dft", "known_error": "In our tests on 11 semiconductors with no atom heavier than tellurium, r²SCAN's split-off energies were typically 5% under the measured ones (in Carrier and Wei, arXiv:cond-mat/0403409), while its gaps are usually too narrow, and its spin splittings have had only one test against measurement (Sakano et al., arXiv:1205.3005)."}, "notes": ["The bands, and so the gap, were made self-consistent with spin–orbit coupling, with no atom moved.", "Coordinates of k are in the reciprocal axes of the conventional cell.", "The remaining notes are on the crystal's structure and ground state.", "The gap in r²SCAN is typically 20 to 30% too narrow, by our tests."], "values": {"r²SCAN_gap_without_the_coupling_eV": 5.14, "r²SCAN_gap_with_the_coupling_eV": 5.14, "valence_top_at": "zone-boundary point k = (1, 0, 0)", "conduction_bottom_at": "Γ", "valence_spin_splitting_meV": 0, "valence_spin_splitting_coefficient_α_eV_Å": "under 0.05", "conduction_spin_splitting_meV": 0, "conduction_spin_splitting_coefficient_α_eV_Å": "under 0.05"}, "structure": {"cell": {"a": 9.514, "b": 11.077, "c": 9.41}, "sites": [["Sr", "4a", 0, 0, 0], ["Sr", "8b", 0.25, 0.25, 0.0903], ["Sr", "8d", 0.1678, 0, 0.3359], ["Ca", "4a", 0, 0, 0.6623], ["Al", "8c", 0, 0.2497, 0.3366], ["O", "8c", 0, 0.1471, 0.4831], ["O", "8c", 0, 0.1466, 0.1934], ["O", "16e", 0.1418, 0.1473, 0.8327], ["F", "8d", 0.2441, 0, 0.5872]], "relaxed_in": "r²SCAN", "starting_structure": "a calculated one from the Materials Project"}, "ground_state": {"method": "r²SCAN", "program": "dft", "energy_above_hull_meV_per_atom": 9, "magnetic_order": "none"}, "notes_on_the_results": {"notes": ["Without the coupling, neither edge is a threefold level that lies clear of the other bands, so no split-off energy is given.", "Spins at the valence edge: the band's two branches lie within 1 meV of each other. Near the zone-boundary point k = (1, 0, 0) they have no splitting that is linear in k, or one with a coefficient under 0.05 eV Å.", "Spins at the conduction edge: the band's two branches lie within 1 meV of each other. Near Γ they have no splitting that is linear in k, or one with a coefficient under 0.05 eV Å."]}, "run_times": {"this_property": ["r²SCAN+SOC single point with band energies (18 atoms, 36 k-points, with a search for the band edges over many further k-points): 44 s on 16 vCPUs (AMD EPYC)."]}}